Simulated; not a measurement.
{"formula": "BaCu(SeO3)2", "space_group": "P2_1/c", "property": "relaxed structure and formation energy", "method": {"name": "r²SCAN", "program": "dft", "known_error": "On oxides and halides in our tests, it missed measured formation enthalpies by 0.07 eV per atom and volumes by 1% on average. Its competing phases and elements may have used any of our builds. Put on one zero, their energies agreed within 0.13 meV per atom in nine of ten, but about one magnetic run in fifty ended in another state."}, "notes": ["A learned potential took the relaxation's first steps, and DFT finished it. No distortion of lower symmetry was looked for, except any that an order of spins or orbitals brings, so the crystal may be unstable against one.", "The hull is built from a list of measured and predicted phases of these elements, in the same method. Most of those were relaxed by a learned potential and then loosely by DFT, which in a few left the potential's cell as it was.", "In our tests the cohesive energies of 22 transition metals missed by 0.4 eV per atom on average, and a compound carries its elements' errors in proportion.", "A label such as Se1 counts that element's sites, in the structure's order.", "The formation energy is relative to bcc Ba, fcc Cu, trigonal Se and O₂ molecules.", "A real form can lie above another if it is made at high pressure or temperature. DFT can also misrank two forms, as r²SCAN puts rutile above anatase, and hcp Co above bcc.", "r²SCAN binds monovalent Cu in oxides too weakly against divalent Cu and the metal, by about 0.1 eV for each Cu atom in our test against measurement. So it makes Cu₂O unstable against CuO and Cu, though the real one is stable.", "r²SCAN can choose the wrong magnetic order, or give one to a crystal that really has none."], "caution": "Some of these results are doubtful; see the notes after them.", "structure": {"cell": {"a": 5.301, "b": 13.246, "c": 8.914, "beta": 89.95}, "sites": [["Ba", "4e", 0.2295, 0.201, 0.3089], ["Cu", "4e", 0.2265, 0.6332, 0.9011], ["Se", "4e", 0.2656, 0.6381, 0.5357], ["Se", "4e", 0.3118, 0.0091, 0.7096], ["O", "4e", 0.0849, 0.7294, 0.4515], ["O", "4e", 0.2055, 0.593, 0.1096], ["O", "4e", 0.2162, 0.1148, 0.6232], ["O", "4e", 0.2842, 0.6953, 0.7088], ["O", "4e", 0.3705, 0.5048, 0.8306], ["O", "4e", 0.4431, 0.1607, 0.0287]], "relaxed_in": "r²SCAN", "before_relaxation": {"source": "a calculated one from the Materials Project", "space_group": "P2_1/c", "cell": {"a": 5.284, "b": 13.259, "c": 8.908, "beta": 90.14}, "sites": [["Ba", "4e", 0.2306, 0.2007, 0.3094], ["Cu", "4e", 0.2262, 0.6332, 0.9002], ["Se", "4e", 0.2653, 0.6373, 0.5353], ["Se", "4e", 0.3104, 0.0089, 0.7103], ["O", "4e", 0.0865, 0.7294, 0.4499], ["O", "4e", 0.2064, 0.5935, 0.1088], ["O", "4e", 0.2135, 0.115, 0.6233], ["O", "4e", 0.283, 0.6952, 0.7087], ["O", "4e", 0.3695, 0.5053, 0.8293], ["O", "4e", 0.4399, 0.1589, 0.0275]]}}, "values": {"formation_energy_eV_per_atom": -1.436, "energy_above_hull_meV_per_atom": 6, "cohesive_energy_eV_per_atom": 4.24, "band_gap_eV": 1.53, "gap_is_direct": false, "least_direct_gap_eV": 1.67, "density_g_per_cm3": 4.83, "volume_Å3_per_atom": 15.65, "magnetic_order": "ferromagnetic", "kind_of_order_is_decided_in_this_method": false, "net_moment_μB_per_formula_unit": 1.0, "dimensions_of_bonding": 3, "is_polar": false, "nearest_neighbours_Å": {"Se–O": 1.67, "Cu–O": 1.93, "Ba–O": 2.79}, "neighbours": {"Ba": "11 O at 2.79 to 3.40 Å", "Cu": "5 O (4 at 1.93 to 2.02 and 1 at 2.37 Å) [distorted CuO₅ square pyramid]", "Se1 and Se2": "3 O at 1.67 to 1.72 Å [SeO₃ trigonal pyramid]", "O1 and O4": "1 Se at 1.72 Å, 1 Cu at 1.93 to 2.02 Å (Se–O–Cu 122 to 127°) and 2 Ba at 2.86 to 3.05 Å", "O2": "1 Se at 1.72 Å, 1 Cu at 1.94 Å (Se–O–Cu 134°) and 2 Ba at 2.81 and 3.40 Å", "O3": "1 Se at 1.68 Å, 1 Cu at 2.37 Å (Se–O–Cu 115°) and 2 Ba at 2.95 and 3.03 Å", "O5": "1 Se at 1.72 Å, 1 Cu at 1.97 Å (Se–O–Cu 115°) and 1 Ba at 2.83 Å", "O6": "1 Se at 1.67 Å and 2 Ba at 2.79 and 2.91 Å"}, "shortest_distances_of_other_pairs_Å": {"Ba–Cu": 3.65, "Ba–Se": 3.65}, "lowest_mixture_of_other_formulas": [{"formula": "BaSe2O5", "space_group": "P2_1/c", "share_of_atoms": 0.4, "formation_energy_eV_per_atom": -1.591, "structure_is_from": "the Materials Project"}, {"formula": "Cu2O(SeO3)", "space_group": "P2_1/c", "share_of_atoms": 0.35, "formation_energy_eV_per_atom": -0.788, "structure_is_from": "the Materials Project"}, {"formula": "BaSeO3", "space_group": "P2_1/m", "share_of_atoms": 0.25, "formation_energy_eV_per_atom": -2.066, "structure_is_from": "the Materials Project"}], "energy_above_that_mixture_meV_per_atom": -7}, "measured": ["Measured on BaCuSe2O6 (C2/c): volume 16.47 Å³/atom (diffraction)."], "notes_on_the_results": {"notes": ["The lowest orders that were compared lie within 1 meV per magnetic atom of each other, so in this method the crystal would order only below about 10 K, if at all, unless other pairs of spins couple more strongly.", "Through its 11 O, Ba shares faces with 2 Ba and 2 Cu, edges with 2 Ba and 3 Se, and corners with 3 Cu and 5 Se. Through its 5 O, Cu shares faces with 2 Ba, and corners with 3 Ba and 5 Se. Through its 3 O, Se1 shares edges with 2 Ba, and corners with 2 Ba and 2 Cu. Through its 3 O, Se2 shares an edge with 1 Ba, and corners with 3 Ba and 3 Cu.", "The crystal lies 6 meV per atom above another structure of this formula, a measured one (COD 1529833) in space group C2/c. That structure has a formation energy of −1.442 eV per atom and 16.6 Å³ per atom, and is listed with 20 atoms in its primitive cell. On its own mesh of k-points, that structure's gap is 1.8 eV in r²SCAN (a full calculation may find another magnetic order, and a gap that differs by about 1 eV).", "The relaxed crystal is itself among the listed phases, one from the Materials Project, and the Materials Project or the COD lists a sample in its space group.", "The magnetic order is undecided, since the lowest states are too close to rank with confidence.", "The band gap runs from the top of the valence bands at the zone-boundary point k = (0.5, 0, 0) in the majority spin to the bottom of the conduction bands at a point near k = (0.38, 0.06, −0.21) in the other. At their nearest, the two edges' k-points lie 0.21 Å⁻¹ apart. The least direct gap within one spin lies at a point near k = (0.49, 0, −0.11). Here k is in the reciprocal axes of the conventional cell.", "Without a U, the gap in r²SCAN of a compound with moments on an open d shell can be several times too narrow."]}, "run_times": {"relaxation_and_ground_state": ["The learned potential PET-MAD, first guess at the structure, which DFT may not use (40 atoms): 18 s on 4 vCPUs (AMD EPYC).", "r²SCAN single point, 18 runs (spin-polarised): from 16 s (40 atoms, 16 k-points, light settings) to 85 s (40 atoms, 72 k-points) on 16 vCPUs (AMD EPYC), summing to 9.5 min.", "r²SCAN single point (40 atoms, 16 k-points, light settings): 21 s on 4 vCPUs (AMD EPYC).", "r²SCAN relaxation (40 atoms, 16 k-points, spin-polarised, 8 steps): 46 s on 16 vCPUs (AMD EPYC).", "r²SCAN single point with band energies, 3 runs (40 atoms, 72 k-points, spin-polarised): from 40 s (bands at 10 k-points) to 72 s (bands at 42 k-points) on 16 vCPUs (AMD EPYC), summing to 3.0 min.", "Together these used 3.6 vCPU-hours."]}}